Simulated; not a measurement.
{"formula": "Ba3In2O5Cl2", "space_group": "I4/mmm", "property": "elastic stiffness", "method": {"name": "r²SCAN, from the stresses under strains of about 1% with the atoms relaxed, at 0 K", "program": "dft", "known_error": "In our tests of r²SCAN on semiconductors and insulators without moments, the bulk modulus was typically 6% from the measured one (167 crystals), and the shear modulus 4%, mostly too high (57)."}, "notes": ["The constants are the independent ones, in Voigt's notation, with x along a and y in the plane of a and b.", "The first three moduli are a polycrystal's, as Hill's means of Reuss's and Voigt's bounds, and they give the sound speeds and the Debye temperature. The hydrostatic bulk modulus is a single crystal's, in the limit of zero pressure. The minimum conductivity is Cahill's estimate of what vibrations alone would carry in the same solid fully disordered, at high temperature, and isn't the crystal's.", "An elastically stable crystal can still have unstable vibrations.", "The remaining notes are on the crystal's structure and ground state.", "The gap of an oxide of Zn, Cd, In or tetravalent Sn in r²SCAN is often half the real one."], "structure": {"cell": {"a": 4.254, "c": 25.125}, "sites": [["Ba", "2a", 0, 0, 0], ["Ba", "4e", 0, 0, 0.1605], ["In", "4e", 0, 0, 0.4177], ["O", "2b", 0, 0, 0.5], ["O", "8g", 0, 0.5, 0.0933], ["Cl", "4e", 0, 0, 0.2952]], "relaxed_in": "r²SCAN", "starting_structure": "a measured one from the Crystallography Open Database"}, "values": {"bulk_modulus_GPa": 73.0, "shear_modulus_GPa": 36.0, "young_modulus_GPa": 92.7, "poisson_ratio": 0.29, "elastically_stable": true, "elastic_constants_GPa": {"C11": 140, "C12": 85.1, "C13": 40.1, "C33": 86.5, "C44": 28.8, "C66": 67.2}, "density_g_per_cm3": 5.79, "hydrostatic_bulk_modulus_GPa": 68.4, "bulk_modulus_bounds_GPa": [68.4, 77.5], "shear_modulus_bounds_GPa": [33.5, 38.4], "universal_anisotropy_index": 0.86, "bulk_over_shear_modulus": 2.03, "young_moduli_along_x_y_z_GPa": [85.2, 85.2, 72.2], "linear_compressibilities_along_x_y_z_per_TPa": [2.85, 2.85, 8.92], "longitudinal_sound_speed_km_per_s": 4.57, "transverse_sound_speed_km_per_s": 2.49, "mean_sound_speed_km_per_s": 2.78, "debye_temperature_K": 311, "minimum_lattice_thermal_conductivity_W_per_m_K": 0.75}, "ground_state": {"method": "r²SCAN", "program": "dft", "energy_above_hull_meV_per_atom": 0, "magnetic_order": "none"}, "run_times": {"this_property": ["r²SCAN relaxation in a fixed cell for the elastic constants, 4 runs (12 atoms, 100 k-points): from 10 s (4 steps) to 13 s (5 steps) on 16 vCPUs (AMD EPYC), summing to 47 s.", "r²SCAN relaxation in a fixed cell for the elastic constants (12 atoms, 100 k-points, 3 steps): 16 s on 4 vCPUs (AMD EPYC).", "Together these used 14 vCPU-minutes."]}}